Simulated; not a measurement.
{"formula": "Nb2IrPd", "space_group": "P4/mmm", "property": "electric field gradients and quadrupole couplings", "method": {"name": "r²SCAN", "program": "our DFT code", "known_error": "These runs use's own PAW data, which differ from the ground state's."}, "notes": ["The gradients are for atoms at rest. Vzz is the tensor's principal value of largest size. A coupling is the size of eQVzz/h, for the isotope's tabulated quadrupole moment Q (Stone, IAEA, INDC(NDS)-0833, 2021).", "Spin–orbit coupling is left out, which can move the gradients at and beside Ir. In our tests it moved some heavy elements' by next to nothing, and Bi's in Bi₂Se₃ by over half."], "caution": "Some of these results are doubtful; see the notes after them.", "structure": {"cell": {"a": 2.828, "c": 8.002}, "sites": [["Nb", "2g", 0, 0, 0.2411], ["Ir", "1c", 0.5, 0.5, 0], ["Pd", "1d", 0.5, 0.5, 0.5]], "relaxed_in": "r²SCAN", "starting_structure": "a calculated one from the Alexandria database"}, "values": {"sites": {"Nb": {"Vzz_1e21_V_per_m2": -0.95, "asymmetry": 0.0, "isotope": "93Nb", "quadrupole_coupling_size_MHz": 7.35, "highest_NQR_line_MHz": 1.23}, "Ir": {"Vzz_1e21_V_per_m2": 3.85, "asymmetry": 0.0, "Vzz_axis": "along c", "isotope": "191Ir", "quadrupole_coupling_size_MHz": 75.9, "highest_NQR_line_MHz": 37.9}, "Pd": {"Vzz_1e21_V_per_m2": -1.01, "asymmetry": 0.0, "isotope": "105Pd", "quadrupole_coupling_size_MHz": 16.2, "highest_NQR_line_MHz": 4.85}}}, "ground_state": {"method": "r²SCAN", "program": "our DFT code", "energy_above_hull_meV_per_atom": 38, "magnetic_order": "none"}, "notes_on_the_results": {"notes": ["By Löwdin's projections in our DFT code, Ir's d orbitals hold 7.85 electrons, and dxy + dx²−y² − (dxz + dyz)/2 − dz² is +0.07, with z along the axis of Vzz. These counts move charge from anions to cations, so they compare only between sites with like neighbours, and to about 0.03 electron. A positive imbalance makes Vzz more positive, but uneven p orbitals, which aren't counted, often outweigh it.", "The gradient at Pd is what is left of large parts that cancel. In our repeats of gradients over 0.3 × 10²¹ V/m² that passed our other checks, our DFT code's and VASP's sizes differed by over a quarter at 3 of 36 sites of Pd.", "The gradient at Ir is less sure than the known error says.", "At Nb and Pd, a coarser mesh of k-points may change the gradient by up to a quarter, or by 0.04 × 10²¹ V/m² where it is small."]}, "run_times": {"this_property": ["Our DFT code, r²SCAN single point with electric field gradients (4 atoms, 15,680 k-points): 43 s on 4 vCPUs (Intel Xeon).", "Our DFT code, r²SCAN single point with electric field gradients on a coarser k-mesh as a check (4 atoms, 6,174 k-points): 56 s on 4 vCPUs (Intel Xeon).", "Our DFT code, r²SCAN single point (4 atoms, 3,380 k-points): 25 s on 4 vCPUs (AMD EPYC).", "Together these used 8.3 vCPU-minutes."]}}